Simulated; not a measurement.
{"formula": "CaLaAgSi3", "space_group": "Fmmm", "property": "Bader charges", "method": {"name": "r²SCAN, with Bader's analysis of the density", "program": "our DFT code", "known_error": "In our tests on over 100 crystals, our DFT code's and VASP's mean charges of an element differed by 0.01 e in the median, and by about 0.3 e at most, in perchlorates, where our DFT code's match a calculation with all the electrons."}, "notes": ["Sites are numbered by element in the order of the structure's list, and are given only where an element's atoms differ by 0.05 e or more.", "A Bader charge is not an oxidation state: in a salt it's usually smaller, and in an alloy it also counts how the atoms share the space.", "Our own script averages the atoms' charges, and gives any maximum of the density on a bond between two like atoms of a non-metal or metalloid to those atoms.", "Electrons between the atoms, as in an electride, count as an atom's unless the density has a maximum there."], "values": {"mean_charges_e": {"Ca": 1.41, "La": 1.5, "Ag": -0.82, "Si": -0.7}, "charges_of_unlike_sites_e": {"Si1": -0.76, "Si2": -0.66}, "mean_basin_volumes_Å3": {"Ca": 14.4, "La": 23.0, "Ag": 24.1, "Si": 23.8}}, "structure": {"cell": {"a": 8.412, "b": 8.799, "c": 14.376}, "sites": [["Ca", "8h", 0, 0.2452, 0], ["La", "8f", 0.25, 0.25, 0.25], ["Ag", "8i", 0, 0, 0.3385], ["Si", "8i", 0, 0, 0.1644], ["Si", "16n", 0.2431, 0, 0.0817]], "relaxed_in": "r²SCAN", "starting_structure": "a calculated one from the Open Quantum Materials Database"}, "ground_state": {"method": "r²SCAN", "program": "our DFT code", "energy_above_hull_meV_per_atom": 37, "magnetic_order": "none"}, "notes_on_the_results": {"notes": ["The remaining notes are on the crystal's structure and ground state.", "The crystal lies 37 meV per atom above another structure of this formula, one from OQMD in space group Fmmm too but with its atoms arranged differently."]}, "run_times": {"this_property": ["Our DFT code, r²SCAN single point with Bader charges (12 atoms, 360 k-points): 12 s on 16 vCPUs (AMD EPYC)."]}}